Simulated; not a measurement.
{"formula": "Sc2P", "space_group": "Pnma", "property": "Bader charges", "method": {"name": "r²SCAN, with Bader's analysis of the density", "program": "our DFT code", "known_error": "In our tests on over 100 crystals, our DFT code's and VASP's mean charges of an element differed by 0.01 e in the median, and by about 0.3 e at most, in perchlorates, where our DFT code's match a calculation with all the electrons."}, "notes": ["Sites are numbered by element in the order of the structure's list, and are given only where an element's atoms differ by 0.05 e or more.", "A Bader charge is not an oxidation state: in a salt it's usually smaller, and in an alloy it also counts how the atoms share the space.", "Our own script averages the atoms' charges, and gives any maximum of the density on a bond between two like atoms of a non-metal or metalloid to those atoms.", "Electrons between the atoms, as in an electride, count as an atom's unless the density has a maximum there."], "caution": "The crystal's structure or ground state is in some doubt; see the notes after the results.", "structure": {"cell": {"a": 7.03, "b": 3.846, "c": 8.276}, "sites": [["Sc", "4c", 0.0374, 0.25, 0.1616], ["Sc", "4c", 0.1338, 0.25, 0.5642], ["P", "4c", 0.2491, 0.25, 0.866]], "relaxed_in": "r²SCAN", "starting_structure": "a calculated one from the Open Quantum Materials Database"}, "values": {"mean_charges_e": {"Sc": 1.16, "P": -2.32}, "charges_of_unlike_sites_e": {"Sc1": 1.32, "Sc2": 1.0}, "mean_basin_volumes_Å3": {"Sc": 13.7, "P": 28.5}}, "ground_state": {"method": "r²SCAN", "program": "our DFT code", "energy_above_hull_meV_per_atom": 56, "magnetic_order": "ferromagnetic", "kind_of_order_is_decided_in_this_method": false}, "notes_on_the_results": {"notes": ["The remaining notes are on the crystal's structure and ground state.", "Another structure of this formula, one built by analogy with a form of Sc₂Sb, in space group P4/nmm, lies 21 meV per atom below the crystal.", "The magnetic order is undecided, since the lowest states are too close to rank with confidence. DFT often gives a metal weak moments that the real one lacks, so this one's may not be real."]}, "run_times": {"this_property": ["Our DFT code, r²SCAN single point with Bader charges (12 atoms, 396 k-points, spin-polarised): 30 s on 16 vCPUs (Intel Xeon)."]}}